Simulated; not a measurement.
{"formula": "LiAl(PO4)(OH)", "space_group": "P-1", "property": "spin–orbit splittings at the band edges", "method": {"name": "r²SCAN with spin–orbit coupling", "program": "dft", "known_error": "In our tests on 11 semiconductors with no atom heavier than tellurium, r²SCAN's split-off energies were typically 5% under the measured ones (in Carrier and Wei, arXiv:cond-mat/0403409), while its gaps are usually too narrow, and its spin splittings have had only one test against measurement (Sakano et al., arXiv:1205.3005)."}, "notes": ["The bands, and so the gap, were made self-consistent with spin–orbit coupling, with no atom moved.", "The crystal has an inversion, which with time reversal keeps every level twofold, so no band's spins are split.", "Coordinates of k are in the reciprocal axes of the conventional cell.", "The remaining notes are on the crystal's structure and ground state.", "The gap in r²SCAN is typically 20 to 30% too narrow, by our tests."], "structure": {"cell": {"a": 5.032, "b": 5.192, "c": 7.037, "alpha": 106.55, "beta": 109.33, "gamma": 97.93}, "sites": [["Li", "2i", 0.2508, 0.6088, 0.1837], ["Al", "1a", 0, 0, 0], ["Al", "1b", 0, 0, 0.5], ["H", "2i", 0.3407, 0.0703, 0.347], ["P", "2i", 0.3255, 0.6411, 0.7674], ["O", "2i", 0.1211, 0.673, 0.8905], ["O", "2i", 0.139, 0.9594, 0.2746], ["O", "2i", 0.2611, 0.7902, 0.6047], ["O", "2i", 0.3034, 0.3319, 0.6611], ["O", "2i", 0.3562, 0.2392, 0.0724]], "relaxed_in": "r²SCAN", "starting_structure": "a measured one from the Crystallography Open Database"}, "values": {"r²SCAN_gap_without_the_coupling_eV": 6.75, "r²SCAN_gap_with_the_coupling_eV": 6.75, "valence_top_at": "near k = (0.33, 0.08, −0.25)", "conduction_bottom_at": "Γ", "valence_spin_splitting_meV": 0, "valence_spin_splitting_coefficient_α_eV_Å": 0, "conduction_spin_splitting_meV": 0, "conduction_spin_splitting_coefficient_α_eV_Å": 0}, "ground_state": {"method": "r²SCAN", "program": "dft", "energy_above_hull_meV_per_atom": 0, "magnetic_order": "none"}, "notes_on_the_results": {"notes": ["Without the coupling, neither edge is a threefold level that lies clear of the other bands, so no split-off energy is given."]}, "run_times": {"this_property": ["r²SCAN+SOC single point with band energies (18 atoms, 72 k-points, with a search for the band edges over many further k-points): 15 s on 16 vCPUs (AMD EPYC)."]}}